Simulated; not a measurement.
{"formula": "Ti3V", "space_group": "Fm-3m", "property": "magnetic ground state among collinear orders", "method": {"name": "r²SCAN", "program": "dft", "known_error": "On metals of V to Ni other than oxides and halides in our tests, it told rightly whether a magnet has a net moment or is an antiferromagnet in 82 of 96, made strong magnets' net moments 14% too large on average, and gave moments to 13 of 22 that have no magnetic order. Its competing phases and elements may have used any of our builds. Put on one zero, their energies agreed within 0.13 meV per atom in nine of ten, but about one magnetic run in fifty ended in another state."}, "notes": ["The moments are spins alone, and a site's is that within a sphere whose radius is about 0.4 of its atom's shortest bond.", "A label such as Ti1 counts that element's sites, in the structure's order.", "Moments that are too large can reverse the polarisation's sign, as they do in iron.", "In our tests r²SCAN made most magnetic metals' net moments too large, a few by over half. A weak moment can be several times too large, and even a large one may not be real."], "caution": "Some of these results are doubtful; see the notes after them.", "values": {"magnetic_order": "ferrimagnetic", "kind_of_order_is_decided_in_this_method": true, "net_moment_μB_per_formula_unit": 0.25, "magnetisation_T": 0.044, "site_moments_μB": {"Ti1": -1.24, "Ti2": -0.33, "V": 2.25}, "spin_polarisation_at_fermi_level_percent": -41, "list_of_orders": [{"order": "the ground state's order (spins opposed in all of the Ti1–V pairs at 3.23 Å and none of the Ti1–Ti1 pairs at 4.57 Å)", "energy_meV_per_magnetic_atom": 0}, {"order": "spins opposed in 2/3 of the Ti1–V pairs at 3.23 Å and 2/3 of the Ti1–Ti1 pairs at 4.57 Å", "energy_meV_per_magnetic_atom": 149}, {"order": "spins opposed in half of the Ti1–V pairs at 3.23 Å and none of the Ti1–Ti1 pairs at 4.57 Å", "energy_meV_per_magnetic_atom": 175}]}, "structure": {"cell": {"a": 6.462}, "sites": [["Ti", "4a", 0, 0, 0], ["Ti", "8c", 0.25, 0.25, 0.25], ["V", "4b", 0.5, 0.5, 0.5]], "relaxed_in": "r²SCAN", "starting_structure": "a calculated one from the Alexandria database"}, "ground_state": {"method": "r²SCAN", "program": "dft", "energy_above_hull_meV_per_atom": 0}, "notes_on_the_results": {"notes": ["By their coarse meshes of k-points, the list's energies can be several meV off.", "The polarisation is averaged over about 0.1 eV, and is negative since it favours the minority spin.", "Spins are opposed in all of the Ti1–V pairs at 3.23 Å and in none of the Ti1–Ti1 pairs at 4.57 Å.", "This is the lowest state found from nine collinear starts. The list's distances and energies, per magnetic atom, are from rougher runs with fewer k-points, on the structure relaxed from parallel spins. Some spins of a parallel start turned over by themselves, so there is no relaxed parallel state to compare with. The list leaves out further states, from +203 up. The atoms that count as magnetic here are 1/3 of the Ti and all of the V."]}}